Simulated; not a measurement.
{"series": "TaH3Cp2* (Cp is cyclopentadienyl, C5H5), on the clean faces of conductors", "what_changes": "the face", "about": "These values are gathered from the members' own records, and the series may have further members that aren't given here. A pair of members is compared in the methods that have both. The methods disagree on it if two put it in opposite orders, each by more than any stated margin, and it's otherwise too close to tell if one is within that margin. Signs are counted likewise. A percentage is null where the mean size is within the margin. Agreement between methods doesn't show that they're right.", "quantities": [{"quantity": "the energy of TaH3Cp2(g) → TaH3Cp2*, in eV", "methods_and_checks": ["Plane-wave PAW DFT. rev-vdW-DF2 made the structures and vibrations, from starts that learned potentials proposed, and r²SCAN+rVV10, optB88-vdW and RPBE are single points on those structures. optB88-vdW is close kin to rev-vdW-DF2, so their agreement shows little, and RPBE has no dispersion, so it binds large fragments too weakly. A star marks what is adsorbed. Each fragment is alone in its cell on a clean face, where a film that grows is crowded and rough. Energies are electronic, with no zero-point energy unless they say so. Against 9 binding energies of H, O and small molecules on Ru, Rh and Ir, derived from measurements, the mean absolute error was 0.33 eV (29% of the mean size) in rev-vdW-DF2, 0.49 (43%) in r²SCAN+rVV10, 0.33 (29%) in optB88-vdW and 0.29 (25%) in RPBE. In rev-vdW-DF2, all of them were too strong. RPBE's error is mostly that of NH₃ and two alkanes, which it binds too weakly or not at all. In rev-vdW-DF2, 7 differences between them of over 0.2 eV (0.61 on average) were 25% off, and 100% had the right sign. So rev-vdW-DF2 missed our pass mark (0.2 eV and 25%, with differences under 50% off and 85% right in sign). Trends between faces are barely tested. No measured case had a halogen, a precursor or a large ligand, or was on Mo or a compound. In all 26 whole reactions that were checked against tabulated enthalpies (of metal halides, carbonyls and RuO₄), all four methods put the way from the gaseous precursor to the film too far uphill, by a mean 1.6 to 1.9 eV a molecule (47% to 57% of the mean size). Their spread doesn't show this error, and how it's shared among the steps is unknown."], "members": [{"member": "TaSi₂(10-12)", "rev-vdW-DF2": -1.38, "r²SCAN+rVV10": -1.54, "optB88-vdW": -1.42, "RPBE": -0.03}, {"member": "ε-TaN(10-11)", "note": "It has a ring that lies on the slab, and holds its Ta by only one carbon, so it's well on the way to splitting.", "rev-vdW-DF2": -3.49, "r²SCAN+rVV10": -3.88, "optB88-vdW": -3.59, "RPBE": -1.39}], "agreement": {"margin": 0.05, "all methods but RPBE": {"on_each_member's_sign": {"agree": 2, "disagree": 0}, "on_each_pair's_order": {"agree": 1, "disagree": 0}}, "all methods": {"on_each_member's_sign": {"agree": 1, "disagree": 0, "too_close_to_tell": 1}, "on_each_pair's_order": {"agree": 1, "disagree": 0}}, "r²SCAN+rVV10 against rev-vdW-DF2": {"on_each_member's_sign": {"agree": 2, "disagree": 0}, "on_each_pair's_order": {"agree": 1, "disagree": 0}, "mean_difference": -0.275, "mean_absolute_difference_as_percent_of_the_mean_size": 11.3, "mean_absolute_difference_in_changes_between_members_as_percent_of_their_mean_size": 10.9}, "optB88-vdW against rev-vdW-DF2": {"on_each_member's_sign": {"agree": 2, "disagree": 0}, "on_each_pair's_order": {"agree": 1, "disagree": 0}, "mean_difference": -0.07, "mean_absolute_difference_as_percent_of_the_mean_size": 2.9, "mean_absolute_difference_in_changes_between_members_as_percent_of_their_mean_size": 2.8}, "RPBE against rev-vdW-DF2": {"on_each_member's_sign": {"agree": 1, "disagree": 0, "too_close_to_tell": 1}, "on_each_pair's_order": {"agree": 1, "disagree": 0}, "mean_difference": 1.73, "mean_absolute_difference_as_percent_of_the_mean_size": 70.8, "mean_absolute_difference_in_changes_between_members_as_percent_of_their_mean_size": 35.5}}}]}